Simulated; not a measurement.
{"formula": "Rb2CuAuF8", "space_group": "Immm", "property": "effective masses", "method": {"name": "r²SCAN without spin–orbit coupling or phonons, as the bare bands' conductivity masses, averaged over each edge's carriers at 300 K", "program": "The DFT code and BoltzTraP2 26.3.1"}, "notes": ["A carrier's mass is the harmonic mean over directions.", "The distance to the next band is the least at one k-point, among the states within 0.1 eV of the edge.", "Spin–orbit coupling on its heavy atoms can change the masses markedly.", "Values are capped at 50 mₑ. A heavier mass is only rough, and the interpolation's noise can make it far too light.", "Coordinates of k are in the reciprocal axes of the conventional cell.", "The remaining notes are on the crystal's structure and ground state.", "r²SCAN puts Cu's and Ag's filled d levels too high, so such a compound's gap is typically 1 to 2 eV too narrow, and can close.", "With spin–orbit coupling a gap in r²SCAN is usually too narrow, so it needn't be nearer the real one than the gap without."], "caution": "Some of these results are doubtful; see the notes after them.", "structure": {"cell": {"a": 5.228, "b": 6.281, "c": 12.003}, "sites": [["Rb", "4i", 0, 0, 0.2881], ["Cu", "2b", 0, 0.5, 0.5], ["Au", "2d", 0.5, 0, 0.5], ["F", "4h", 0, 0.2212, 0.5], ["F", "4j", 0.5, 0, 0.1464], ["F", "8l", 0, 0.2883, 0.1166]], "relaxed_in": "r²SCAN", "starting_structure": "a calculated one, made by putting other elements into a structure from the Materials Project or the Crystallography Open Database and relaxing it with the learned potential PET-OMat"}, "values": {"electron_mass_mₑ": 4.2, "electron_masses_by_direction_mₑ": {"along b": 1.6, "along a": 13, "along c": "over 50"}, "electron_density_of_states_mass_mₑ": 8.4, "effective_density_of_conduction_states_at_300_K_per_cm3": 6.1e+20, "conduction_bottom_at": "zone-boundary point k = (0.5, 0, 0.5)", "distance_to_the_next_conduction_band_eV": 1.65, "hole_mass_mₑ": 9.9, "hole_masses_by_direction_mₑ": {"along b": 4.6, "along a": 14, "along c": "over 50"}, "hole_density_of_states_mass_mₑ": 11, "effective_density_of_valence_states_at_300_K_per_cm3": 8.8e+20, "valence_top_at": "zone-boundary point k = (0.5, 0.5, 0.5)", "distance_to_the_next_valence_band_eV": 0.08}, "ground_state": {"method": "r²SCAN", "program": "dft", "energy_above_hull_meV_per_atom": 37, "magnetic_order": "none"}, "notes_on_the_results": {"notes": ["Electrons, whose edge lies at the zone-boundary point k = (0.5, 0, 0.5): 1.58 mₑ along b, 13.1 along a and 490 along c, with a harmonic mean of 4.22. Their density-of-states mass, with all bands and valleys, is 8.44 mₑ. At the edge's own wavevector, the next band lies 1.76 eV higher. Among the states within 0.1 eV of the edge, that vertical distance falls to about 1.65 eV.", "Holes, whose edge lies at the zone-boundary point k = (0.5, 0.5, 0.5): 4.56 mₑ along b, 13.5 along a and 120 along c, with a harmonic mean of 9.94. Their density-of-states mass, with all bands and valleys, is 10.7 mₑ. At the edge's own wavevector, the next band lies 0.08 eV lower. Among the states within 0.1 eV of the edge, that vertical distance is no smaller.", "The gap of these bands, 1.53 eV, is well under HSE06's with spin–orbit coupling, 2.98, but HSE06 can overstate the gaps of such compounds, so either may be the nearer."], "on_the_method": {"known_error": "We have no test on bands as narrow as its electrons' and holes', whose masses depend strongly on the functional, and whose real carriers often hop as small polarons."}}, "run_times": {"this_property": ["r²SCAN single point with band energies (12 atoms, 48 k-points, bands at 54 k-points): 17 s on 4 vCPUs (Intel Xeon).", "r²SCAN single point with band energies, 4 runs (12 atoms, 48 k-points): from 10 s (bands at 271 k-points) to 23 s (bands at 320 k-points) on 16 vCPUs, summing to 68 s.", "BoltzTraP2, band interpolation and Boltzmann transport (12 atoms, 5 bands, 480 irreducible k-points): 5 s on 4 vCPUs (Intel Xeon).", "Together these used 20 vCPU-minutes."]}}